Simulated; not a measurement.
{"formula": "LuPO4", "space_group": "I4_1/amd", "property": "relaxed structure and ground state", "method": {"name": "r²SCAN+D4", "program": "dft", "in_general": "The crystal is relaxed with density functional theory in a plane-wave PAW code, using r²SCAN+D4, with spin. That is r²SCAN, a meta-GGA functional, with the D4 correction for dispersion forces. DFT starts from a learned potential's guess (PET-MAD or PET-OMat) where that lies near the starting structure, and from the starting structure too where the guess goes far. A few collinear magnetic orders are tried wherever a moment survives, and the relaxation keeps the starting symmetry unless such an order lowers it. All this is at 0 K, for perfectly ordered crystals, without zero-point energy, spin–orbit coupling or a Hubbard U. D4 adds an attraction between pairs of atoms, whose strength goes by their elements, their numbers of neighbours and their estimated charges, and a term for triples. For many elements the pairs' strength can change abruptly with the number of neighbours, which put steps of up to 40 meV per atom in the energies of their measured crystals as we scaled the cells. Such steps turned up with Be, Na, Mg, K, Ca, Cr, Mn, Fe, Co, Ni, Rb, Sr, Tc, Ru, Pd, In, Sn, Cs, Ba, Eu, Re, Os, Tl and Pb, though seldom with some of them. Smaller ones, of up to about 7 meV per atom, also turned up with some of the other elements, most often Mo and W."}, "values": {"volume_Å3_per_atom": 11.38, "density_g_per_cm3": 6.57, "formation_energy_eV_per_atom": -3.31, "band_gap_eV": 6.93, "least_direct_gap_eV": 6.93, "magnetic_order": "none"}, "structure": {"origin_choice": 2, "cell": {"a": 6.776, "c": 5.946}, "sites": [["Lu", "4a", 0, 0.75, 0.125], ["P", "4b", 0, 0.25, 0.375], ["O", "16h", 0, 0.073, 0.2129]], "relaxed_in": "r²SCAN+D4", "starting_structure": "a measured one from the Crystallography Open Database", "before_relaxation": {"space_group": "I4_1/amd", "origin_choice": 2, "cell": {"a": 6.79, "c": 5.956}, "sites": [["Lu", "4a", 0, 0.75, 0.125], ["P", "4b", 0, 0.25, 0.375], ["O", "16h", 0, 0.0723, 0.2163]]}}, "measured": ["Measured at 298 K: a = 6.790 Å and c = 5.956 Å (Patwe et al., American Mineralogist, 2009; COD 9013507). The relaxed volume is 0.6% smaller. In the measured cell, the relaxed fractional coordinates put every atom within 0.03 Å of its measured place."], "notes_on_the_results": {"notes": ["Relaxed LuPO₄: space group I4_1/amd, 12 atoms in the primitive cell, 11.38 Å³ per atom, 6.57 g/cm³", "Neighbours: Lu has 8 O (4 at 2.25 and 4 at 2.34 Å) [distorted LuO₈ triangular dodecahedron]. P has 4 O at 1.54 Å. O has 1 P at 1.54 Å and 2 Lu at 2.25 and 2.34 Å. The shortest Lu–Lu distance is 3.70 Å.", "Formation energy: −3.310 eV per atom, from hcp Lu (space group P6_3/mmc, ferromagnetic in r²SCAN+D4, unlike the real metal; the moments lower it by about 25 meV per atom), black P (space group Cmce; measured enthalpies usually start from red P or else from white P, which lies higher) and O₂ molecules.", "Magnetism: no moments survive from a start with parallel spins.", "Band gap (r²SCAN+D4): 6.93 eV, direct, at Γ."]}, "run_times": {"this_calculation": ["r²SCAN+D4 single point, 2 runs (12 atoms): 6 s (4×4×4 k-mesh, spin-polarised) and 6 s (256 k-points) on 4 vCPUs (AMD EPYC).", "r²SCAN+D4 relaxation (12 atoms, 4×4×4 k-mesh, 6 steps): 8 s on 4 vCPUs (AMD EPYC).", "r²SCAN+D4 single point with band energies, 2 runs (12 atoms, 4×4×4 k-mesh): 3 s (bands at 3 k-points) and 7 s (bands at 50 k-points) on 4 vCPUs (AMD EPYC).", "Together these used 2.0 vCPU-minutes."]}}